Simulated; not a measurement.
{"material": "amorphous Zr₀.₉Al₀.₁O₁.₉₅ on monolayer WSe₂", "family": "amorphous insulators on monolayer channels", "design": {"channel": "WSe2", "host": "Zr", "guest": "Al", "share": 0.1, "nitrogen": 0}, "what": "one cell of amorphous Zr₀.₉Al₀.₁O₁.₉₅", "formula": "Al4Zr31O68", "method": "Quenched from the melt with the learned potential PET-MAD, which also gave the vibrations, and relaxed with its cell in r²SCAN (our DFT code). The gap with vibrations is from one snapshot, so its difference from the gap at rest is noisy. A gap is at Γ. It passes over one filled level for every 20 anions, and up to as many empty ones that are spread over fewer than ten atoms. The optical permittivity is from r²SCAN in VASP.", "check_against_measurements": {"summary": "This method failed its check, against 20 barriers for holes by photoemission on MoS₂ and WS₂ of one or more layers. A change of insulator was 1.31 eV off (root mean square), where 0.5 was allowed and predicting no change gives 1.28. The values were 1.0 eV off, and the worst, one each of TiO₂ and ZnO, 2.5 eV. Three changes of channel on silica were 0.95 eV off, against 0.57. Six conduction edges by internal photoemission were from 0.4 eV too low to 1.4 eV too high. These figures are from before hydrogen was tethered to the anions in the melt. The channel's gap, which the barrier for electrons subtracts, is unchecked, as are the density, the permittivity and the bonds.", "properties": {}}, "caveats": ["By our own rule, a cell is partly crystallised if its cations' strongest Bragg peak is over half a perfect crystal's. Glassy ones have 0.15 to 0.4 of it, and some lie between.", "The hybrid's gaps of these glasses can miss those of real films by about 2 eV either way. Silica's is 9.9 eV against a measured 8.9 (Afanas'ev and Stesmans, 2000)."], "quench_ps": 14.1, "partly_crystallised": false, "density_g_cm3": 5.002, "optical_permittivity_zz": 4.272, "gap_ev": {"r2scan": 4.23, "hse06": 5.308, "dielectric_dependent_pbe0": 5.923, "dielectric_dependent_pbe0_with_vibrations": 5.765}, "cations": {"Al": {"anions_around": 5.0, "median_bond_angstrom": 1.843}, "Zr": {"anions_around": 6.774, "median_bond_angstrom": 2.142}}, "largest_force_left_ev_angstrom": 0.037, "structure_from_learned_potential": {"lattice_angstrom": [[11.002, 0.0, 0.0], [0.0, 11.002, 0.0], [0.0, 0.0, 11.002]], "sites_fractional": [["Al", 0.2956, 0.265, 0.4013], ["O", 0.3621, 0.3084, 0.556], ["Zr", 0.1856, 0.2829, 0.005], ["Zr", 0.3702, 0.9893, 0.3768], ["Zr", 0.5989, 0.2102, 0.2615], ["Zr", 0.5021, 0.1913, 0.9964], ["O", 0.6568, 0.9151, 0.8508], ["O", 0.3023, 0.9246, 0.2186], ["O", 0.5292, 0.3259, 0.1342], ["O", 0.7159, 0.0952, 0.6777], ["O", 0.2444, 0.8811, 0.4529], ["O", 0.3969, 0.8734, 0.708], ["Zr", 0.1172, 0.7599, 0.3539], ["O", 0.4024, 0.5545, 0.9817], ["Zr", 0.2265, 0.8558, 0.636], ["O", 0.8849, 0.3028, 0.0709], ["O", 0.3145, 0.8017, 0.966], ["Zr", 0.5263, 0.998, 0.7414], ["O", 0.9281, 0.0827, 0.3591], ["Zr", 0.922, 0.2471, 0.2445], ["Al", 0.7893, 0.6231, 0.7797], ["Zr", 0.3178, 0.515, 0.5232], ["O", 0.5994, 0.5702, 0.1053], ["O", 0.6598, 0.692, 0.4552], ["O", 0.7583, 0.1613, 0.1979], ["O", 0.3403, 0.41, 0.3334], ["Zr", 0.3277, 0.6606, 0.8547], ["O", 0.0586, 0.7646, 0.5364], ["O", 0.8858, 0.5505, 0.5256], ["O", 0.4838, 0.0316, 0.5452], ["O", 0.5378, 0.3854, 0.8491], ["Zr", 0.8618, 0.1297, 0.9886], ["O", 0.8919, 0.5536, 0.0522], ["O", 0.0801, 0.6345, 0.216], ["Zr", 0.9906, 0.3911, 0.4993], ["Zr", 0.8735, 0.9335, 0.2302], ["O", 0.4488, 0.0324, 0.909], ["O", 0.2648, 0.0971, 0.0633], ["O", 0.9258, 0.7533, 0.3458], ["Zr", 0.5308, 0.7, 0.6152], ["Zr", 0.0371, 0.6321, 0.666], ["O", 0.861, 0.7525, 0.6942], ["Zr", 0.1525, 0.0624, 0.1967], ["O", 0.5002, 0.6735, 0.8011], ["O", 0.5171, 0.8782, 0.3566], ["Zr", 0.158, 0.4652, 0.2651], ["O", 0.9682, 0.0805, 0.1399], ["O", 0.68, 0.5927, 0.6641], ["O", 0.4492, 0.6309, 0.2717], ["O", 0.9184, 0.0232, 0.8338], ["Zr", 0.8883, 0.6043, 0.2157], ["Zr", 0.4008, 0.9264, 0.0594], ["O", 0.5586, 0.8268, 0.0909], ["O", 0.439, 0.1753, 0.3714], ["O", 0.2078, 0.5988, 0.3964], ["O", 0.6748, 0.1791, 0.9352], ["O", 0.724, 0.6978, 0.9095], ["Zr", 0.8408, 0.1307, 0.5126], ["O", 0.2567, 0.4383, 0.1179], ["O", 0.7318, 0.5514, 0.3039], ["O", 0.227, 0.1197, 0.356], ["Zr", 0.3653, 0.3292, 0.7603], ["Zr", 0.5887, 0.5568, 0.9267], ["O", 0.51, 0.0849, 0.1454], ["O", 0.1031, 0.4233, 0.9285], ["O", 0.7776, 0.7597, 0.1597], ["O", 0.1456, 0.3388, 0.42], ["O", 0.8724, 0.2652, 0.8298], ["O", 0.1203, 0.4901, 0.6], ["Zr", 0.8015, 0.9322, 0.7379], ["O", 0.0612, 0.8977, 0.2353], ["Zr", 0.8285, 0.7748, 0.5005], ["Al", 0.7029, 0.8287, 0.0098], ["O", 0.9748, 0.2304, 0.6055], ["Zr", 0.6074, 0.712, 0.2557], ["O", 0.1106, 0.2605, 0.1856], ["Zr", 0.9255, 0.4253, 0.9326], ["O", 0.0513, 0.169, 0.9434], ["O", 0.3469, 0.6892, 0.5789], ["O", 0.7989, 0.9552, 0.052], ["Zr", 0.5388, 0.2218, 0.5346], ["O", 0.17, 0.7203, 0.7578], ["O", 0.6651, 0.1114, 0.4323], ["Zr", 0.4328, 0.4866, 0.1634], ["O", 0.8463, 0.2974, 0.4174], ["O", 0.2047, 0.2466, 0.7778], ["O", 0.3585, 0.2911, 0.9448], ["O", 0.5976, 0.3455, 0.3916], ["O", 0.6822, 0.3322, 0.6039], ["O", 0.9717, 0.4371, 0.295], ["O", 0.6405, 0.8671, 0.6047], ["Al", 0.6183, 0.9518, 0.4608], ["O", 0.3278, 0.4994, 0.7242], ["O", 0.5052, 0.5299, 0.5253], ["Zr", 0.6862, 0.4923, 0.4797], ["O", 0.5044, 0.1943, 0.7259], ["O", 0.143, 0.0023, 0.6915], ["O", 0.8754, 0.9509, 0.5647], ["Zr", 0.6918, 0.295, 0.7849], ["O", 0.7445, 0.4662, 0.8587], ["O", 0.9362, 0.5578, 0.7929], ["Zr", 0.0559, 0.147, 0.7597], ["O", 0.749, 0.8974, 0.3724]]}, "structure_after_r2scan": {"lattice_angstrom": [[11.202, 0.079, -0.117], [0.079, 10.736, -0.14], [-0.117, -0.14, 11.111]], "sites_fractional": [["Al", 0.2948, 0.2628, 0.4004], ["O", 0.3589, 0.3034, 0.5547], ["Zr", 0.1896, 0.2812, 0.0084], ["Zr", 0.3665, 0.9845, 0.3789], ["Zr", 0.5948, 0.2059, 0.2605], ["Zr", 0.5174, 0.2065, 0.9882], ["O", 0.6589, 0.9168, 0.8447], ["O", 0.3075, 0.9286, 0.2152], ["O", 0.5331, 0.3319, 0.1367], ["O", 0.7216, 0.1035, 0.6757], ["O", 0.2452, 0.8772, 0.454], ["O", 0.3971, 0.8751, 0.7092], ["Zr", 0.1134, 0.7591, 0.3623], ["O", 0.4069, 0.5575, 0.9826], ["Zr", 0.2253, 0.854, 0.6364], ["O", 0.8837, 0.3016, 0.0705], ["O", 0.3248, 0.8094, 0.9595], ["Zr", 0.5248, 0.9974, 0.7405], ["O", 0.9166, 0.0816, 0.3599], ["Zr", 0.9159, 0.2478, 0.2438], ["Al", 0.7879, 0.6211, 0.7792], ["Zr", 0.3146, 0.5103, 0.5262], ["O", 0.6022, 0.5733, 0.1084], ["O", 0.6461, 0.6864, 0.4545], ["O", 0.7545, 0.1661, 0.2006], ["O", 0.338, 0.4085, 0.3344], ["Zr", 0.3351, 0.6621, 0.8514], ["O", 0.0674, 0.7656, 0.545], ["O", 0.8875, 0.559, 0.5241], ["O", 0.4847, 0.0319, 0.544], ["O", 0.5463, 0.3728, 0.8679], ["Zr", 0.8687, 0.1252, 0.9855], ["O", 0.8874, 0.5554, 0.0533], ["O", 0.0767, 0.631, 0.221], ["Zr", 0.9933, 0.3952, 0.4973], ["Zr", 0.8747, 0.9315, 0.2327], ["O", 0.4536, 0.0424, 0.9061], ["O", 0.258, 0.0928, 0.0604], ["O", 0.9256, 0.7561, 0.3526], ["Zr", 0.5298, 0.6955, 0.6156], ["Zr", 0.0353, 0.6389, 0.6756], ["O", 0.8609, 0.7524, 0.6948], ["Zr", 0.1526, 0.0603, 0.1952], ["O", 0.5053, 0.6642, 0.7985], ["O", 0.5145, 0.8789, 0.3523], ["Zr", 0.159, 0.4606, 0.2653], ["O", 0.9682, 0.0806, 0.1434], ["O", 0.6869, 0.5956, 0.6553], ["O", 0.4546, 0.6372, 0.2716], ["O", 0.9203, 0.0186, 0.8297], ["Zr", 0.8886, 0.6036, 0.2182], ["Zr", 0.4043, 0.9396, 0.0569], ["O", 0.5637, 0.8345, 0.0884], ["O", 0.4362, 0.1714, 0.3675], ["O", 0.2067, 0.5972, 0.4005], ["O", 0.6862, 0.174, 0.9294], ["O", 0.723, 0.6971, 0.9098], ["Zr", 0.835, 0.1366, 0.5131], ["O", 0.2589, 0.4393, 0.1194], ["O", 0.7391, 0.5556, 0.3075], ["O", 0.224, 0.1175, 0.3571], ["Zr", 0.3601, 0.3202, 0.7624], ["Zr", 0.593, 0.5553, 0.9329], ["O", 0.5125, 0.0924, 0.1345], ["O", 0.0998, 0.4217, 0.935], ["O", 0.7799, 0.7605, 0.1595], ["O", 0.1491, 0.3417, 0.4228], ["O", 0.8767, 0.2635, 0.8267], ["O", 0.1167, 0.4939, 0.6042], ["Zr", 0.7984, 0.9339, 0.7329], ["O", 0.0612, 0.8969, 0.2404], ["Zr", 0.818, 0.762, 0.4993], ["Al", 0.7043, 0.8312, 0.01], ["O", 0.973, 0.2337, 0.6029], ["Zr", 0.6116, 0.7208, 0.2554], ["O", 0.1127, 0.2623, 0.1856], ["Zr", 0.9264, 0.4266, 0.9332], ["O", 0.0533, 0.1676, 0.944], ["O", 0.3452, 0.6858, 0.5869], ["O", 0.805, 0.9541, 0.0511], ["Zr", 0.5352, 0.2239, 0.5321], ["O", 0.1737, 0.7222, 0.7626], ["O", 0.6618, 0.1094, 0.431], ["Zr", 0.4323, 0.4932, 0.1626], ["O", 0.8413, 0.3052, 0.4189], ["O", 0.2017, 0.2455, 0.7739], ["O", 0.3576, 0.2871, 0.944], ["O", 0.5914, 0.3467, 0.3902], ["O", 0.6801, 0.3311, 0.6022], ["O", 0.9731, 0.4351, 0.2986], ["O", 0.6385, 0.8668, 0.6026], ["Al", 0.6162, 0.9488, 0.4588], ["O", 0.3277, 0.4933, 0.7277], ["O", 0.5011, 0.5228, 0.5315], ["Zr", 0.6841, 0.488, 0.4763], ["O", 0.5069, 0.1969, 0.7214], ["O", 0.1383, 0.0027, 0.6899], ["O", 0.8619, 0.9475, 0.5579], ["Zr", 0.6977, 0.2897, 0.7813], ["O", 0.7446, 0.467, 0.8515], ["O", 0.9355, 0.5581, 0.7956], ["Zr", 0.051, 0.15, 0.7602], ["O", 0.737, 0.8816, 0.3655]]}, "run_times": ["r²SCAN and HSE06 on the channel in our DFT code, 2 runs (3 to 12 atoms): 24 to 45 s each on 16 vCPUs (AMD EPYC, Intel Xeon).", "melt, quench and vibrations of the glass with PET-MAD, 6 runs (103 atoms): 2,084 to 2,220 s each on 4 vCPUs (AMD EPYC).", "r²SCAN relaxation of the glass in our DFT code, 6 runs (103 atoms): 127 to 911 s each on 16 vCPUs (AMD EPYC, Intel Xeon).", "levels of the glass in our DFT code, once with HSE06 and twice with dielectric-dependent PBE0, 6 runs (103 atoms): 203 to 425 s each on 16 vCPUs (AMD EPYC, Intel Xeon).", "melt and quench of the film with PET-MAD, 16 runs (130 atoms): 946 to 2,653 s each on 4 vCPUs (AMD EPYC, Intel Xeon).", "relaxation of the sheet on the film with PET-MAD and D3, 16 runs (166 atoms): 270 to 628 s each on 4 vCPUs (AMD EPYC, Intel Xeon).", "r²SCAN+rVV10 relaxation of the stack in our DFT code, 16 runs (166 atoms): 73 to 210 s each on 16 vCPUs (AMD EPYC, Intel Xeon)."]}